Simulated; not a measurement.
{"formula": "SrZr2F10", "space_group": "C2/c", "property": "Seebeck coefficient against doping and temperature", "of": {"carriers": "holes"}, "method": {"name": "Boltzmann equation at a constant relaxation time, on HSE06's bands with spin–orbit coupling, as our own script fitted them to its levels and r²SCAN's", "program": "The DFT code and BoltzTraP2 26.3.1", "known_error": "In our only tests with gaps over 1 eV in r²SCAN, on three oxides and TiCoSb, whose gaps reach 2.2 eV, it fell short of all 14 measured coefficients, typically by a third. Our checks add no k-points between the lines that a note describes, so a value can occasionally be off by several times what they show, above all where many bands cross near an edge, as in a supercell."}, "notes": ["Each mass is that of one parabolic band with as many holes and the same conductivity or Seebeck coefficient.", "The values without an axis are for grains of all orientations side by side. In so low a symmetry the axes are the conductivity's principal ones, which are found anew at each doping and temperature.", "While one sign of carrier conducts, the coefficient depends on how the relaxation time changes with energy, and not on its length. The second set of values has scattering in proportion to the density of states, which in doped crystals missed measurements by more, nearly always falling short, and sometimes had the wrong sign.", "Doping only moves the Fermi level in the static crystal's bands, which is crude at 10²¹ per cm³. Phonon drag and polarons are left out, and whether the crystal can be so doped or so heated isn't calculated.", "The remaining notes are on the crystal's structure and ground state.", "The gap of a halide in r²SCAN is typically 25 to 35% too narrow, by our tests."], "caution": "Some of these results are doubtful; see the notes after them.", "structure": {"cell": {"a": 5.801, "b": 15.696, "c": 8.803, "beta": 106.2}, "sites": [["Sr", "4e", 0, 0.0732, 0.25], ["Zr", "8f", 0.1866, 0.3487, 0.0855], ["F", "4e", 0, 0.3127, 0.25], ["F", "4e", 0, 0.8031, 0.25], ["F", "8f", 0.1325, 0.3634, 0.5693], ["F", "8f", 0.134, 0.2116, 0.0699], ["F", "8f", 0.1906, 0.0595, 0.0293], ["F", "8f", 0.2441, 0.4454, 0.2367]], "relaxed_in": "r²SCAN", "starting_structure": "a guess, made by putting other elements into another crystal's structure, and relaxing or resizing it with learned potentials"}, "values": {"net_doping_per_cm3": [1e+18, 1e+19, 1e+20, 1e+21], "seebeck_coefficient_microvolt_per_K": {"300 K": [758, 560, 362, 171], "600 K": [819, 620, 422, 224], "900 K": [844, 645, 447, 247]}, "seebeck_coefficient_with_scattering_by_density_of_states_microvolt_per_K": {"300 K": [702, 503, 306, 119], "600 K": [783, 585, 386, 190], "900 K": [820, 621, 423, 224]}, "seebeck_coefficient_by_axis_microvolt_per_K": {"best conducting": {"300 K": [757, 558, 361, 169], "600 K": [819, 620, 422, 224], "900 K": [843, 644, 446, 246]}, "second": {"300 K": [784, 585, 388, 199], "600 K": [832, 634, 435, 235], "900 K": [851, 652, 454, 253]}, "third": {"300 K": [733, 535, 337, 142], "600 K": [795, 596, 398, 199], "900 K": [836, 638, 440, 242]}}, "conductivity_over_relaxation_time_1e18_per_ohm_m_s": {"300 K": [0.0022, 0.022, 0.22, 1.9], "600 K": [0.0012, 0.012, 0.12, 1.1], "900 K": [0.0008, 0.008, 0.08, 0.75]}, "conductivity_over_relaxation_time_by_axis_1e18_per_ohm_m_s": {"best conducting": {"300 K": [0.0048, 0.048, 0.47, 4.1], "600 K": [0.0026, 0.026, 0.25, 2.3], "900 K": [0.0017, 0.017, 0.17, 1.6]}, "second": {"300 K": [0.001, 0.01, 0.1, 0.95], "600 K": [0.00066, 0.0066, 0.066, 0.62], "900 K": [0.00047, 0.0047, 0.047, 0.44]}, "third": {"300 K": [0.00079, 0.0079, 0.077, 0.61], "600 K": [0.00034, 0.0034, 0.034, 0.3], "900 K": [0.00021, 0.0021, 0.021, 0.19]}}, "fermi_level_below_the_valence_band_top_eV": {"300 K": [-0.18, -0.12, -0.06, 0.01], "600 K": [-0.41, -0.29, -0.17, -0.05], "900 K": [-0.66, -0.48, -0.3, -0.12]}, "conductivity_mass_in_electron_masses": {"300 K": [13, 13, 13, 15], "600 K": [24, 24, 24, 26], "900 K": [35, 35, 35, 38]}, "seebeck_mass_in_electron_masses": {"300 K": [7.8, 7.8, 7.7, 7.4], "600 K": [6.2, 6.2, 6.2, 5.9], "900 K": [5.0, 5.0, 5.0, 4.8]}, "highest_power_factor_over_relaxation_time_1e10_W_per_m_K2_s": {"300 K": 5.5, "600 K": 5.4, "900 K": 4.6}, "doping_at_that_power_factor_per_cm3": {"300 K": 8e+20, "600 K": 1e+21, "900 K": 1e+21}, "seebeck_coefficient_at_that_power_factor_microvolt_per_K": {"300 K": 186, "600 K": 224, "900 K": 247}, "gap_of_these_bands_eV": 8.22}, "ground_state": {"method": "r²SCAN", "program": "dft", "energy_above_hull_meV_per_atom": 26, "magnetic_order": "none"}, "notes_on_the_results": {"notes": ["The holes are so heavy that they may hop rather than move in bands, which the calculation assumes.", "The bands are r²SCAN's, corrected by a fit to HSE06's own levels at 36 k-points. Near the edges the fit misses a point that is left out of it by about 2 meV, on average.", "The bands have a gap of 8.22 eV, against a gap of 6.70 eV in r²SCAN with spin–orbit coupling.", "Within 0.3 eV of their top, the valence bands have maxima at Γ (one valley), at the zone-boundary point k = (0, 1, 0) (one valley, 0.06 eV lower), at a point near k = (0, 0.47, 0.5) (one valley, 0.12 eV lower), at Γ (one valley, 0.14 eV lower) and further off at other points. Here k is in the reciprocal axes of the conventional cell. Valleys with a barrier of under 15 meV between them count as one. Where two bands cross, the interpolation can make the crossing look like a valley.", "The sums count the calculated bands' states within 1.2 eV of the band edges, with BoltzTraP2's limit on the Fermi function's argument (fd._FD_XMAX) set to 60. For the second set, our script finds the mean squared velocity at each energy in bins of 0.005 meV, on up to eight randomly shifted k-meshes.", "BoltzTraP2 interpolated the bands from 1,005 k-points that symmetry leaves distinct, and misses further points near the edges by about 1 meV. The crystal's lattice planes lie up to 8.5 Å apart, so each k-point near a band edge was put on a line of 16 across the zone, at right angles to those planes. As a check, the sums were repeated with lines of half as many, and with a Fourier series that is smoother from one line to the next, each time with other random shifts. That changes the given tables of Seebeck coefficients and conductivities by 2% or less, with a coefficient's size taken as at least 86 μV/K and at most 500.", "The highest power factor is sought among the dopings of 10¹⁷ to 10²¹ per cm³ that give the coefficient the carriers' own sign, and leave the Fermi level within 0.5 eV of the gap. At 600 and 900 K it is still rising at one of those limits."]}, "run_times": {"this_property": ["r²SCAN+SOC single point with band energies, 4 runs (26 atoms, 24 k-points): from 16 s (bands at 6 k-points) to 73 s (bands at 39 k-points) on 16 vCPUs (Intel Xeon), summing to 3.3 min.", "Gaussian-process model of a hybrid's correction to the bands, 3 runs: 1 to 2 s each on 4 vCPUs (AMD EPYC), summing to 5 s.", "HSE06+SOC single point with band energies, 4 runs (26 atoms, 12 k-points, light settings): from 73 s (bands at 6 k-points) to 2.7 min (bands at 9 k-points) on 32 vCPUs, summing to 8.0 min.", "r²SCAN+SOC single point with band energies, 13 runs (26 atoms, 24 k-points): from 54 s to 5.2 min (both of those: bands at 72 k-points) on 16 vCPUs (Intel Xeon), summing to 33 min.", "BoltzTraP2, band interpolation and Boltzmann transport, 3 runs (26 atoms, 31 bands): from 44 s to 57 s (both of those: 1,005 irreducible k-points) on 4 vCPUs (AMD EPYC), summing to 2.5 min.", "BoltzTraP2, band interpolation and search for valleys (26 atoms, 31 bands, 79 irreducible k-points): 3 s on 4 vCPUs (AMD EPYC).", "Together these used 14 vCPU-hours."]}}